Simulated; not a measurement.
{"formula": "MgRhAuZn", "space_group": "Pmmm", "property": "relaxed structure and formation energy", "method": {"name": "r²SCAN", "program": "dft", "known_error": "On alloys and other crystals with few anions or none in our tests, it missed measured formation enthalpies by 0.05 eV per atom and volumes by 1.5% on average. Its competing phases and elements may have used any of our builds. Put on one zero, their energies agreed within 0.13 meV per atom in nine of ten, but about one magnetic run in fifty ended in another state."}, "notes": ["A learned potential took the relaxation's first steps, and DFT finished it. No distortion of lower symmetry was looked for, except any that an order of spins or orbitals brings, so the crystal may be unstable against one.", "The values with spin–orbit coupling rest on a further run, with no atom moved. All the others leave it out.", "The hull is built from a list of measured and predicted phases of these elements, in the same method. Most of those were relaxed by a learned potential and then loosely by DFT, which in a few left the potential's cell as it was.", "In our tests the cohesive energies of 22 transition metals missed by 0.4 eV per atom on average, and a compound carries its elements' errors in proportion.", "The states at the Fermi level are averaged over about 0.1 eV.", "The formation energy is relative to hcp Mg, fcc Rh, fcc Au and hcp Zn.", "Our list of phases has no other structure of this formula, so none was compared."], "structure": {"cell": {"a": 3.521, "b": 4.105, "c": 4.142}, "sites": [["Mg", "1a", 0, 0, 0], ["Rh", "1d", 0.5, 0, 0.5], ["Au", "1f", 0.5, 0.5, 0], ["Zn", "1g", 0, 0.5, 0.5]], "relaxed_in": "r²SCAN", "before_relaxation": {"source": "a calculated one from the Alexandria database", "space_group": "Pmmm", "cell": {"a": 3.561, "b": 4.146, "c": 4.193}, "sites": [["Mg", "1a", 0, 0, 0], ["Rh", "1d", 0.5, 0, 0.5], ["Au", "1f", 0.5, 0.5, 0], ["Zn", "1g", 0, 0.5, 0.5]]}}, "values": {"formation_energy_eV_per_atom": -0.511, "energy_above_hull_meV_per_atom": 12, "cohesive_energy_eV_per_atom": 3.52, "band_gap_eV": 0.0, "states_at_fermi_level_per_eV_per_atom": 0.23, "unenhanced_sommerfeld_coefficient_mJ_per_K2_per_mol_of_atoms": 0.55, "density_g_per_cm3": 10.81, "volume_Å3_per_atom": 14.96, "magnetic_order": "none", "formation_energy_with_spin_orbit_eV_per_atom": -0.521, "band_gap_with_spin_orbit_eV": 0.0, "states_at_fermi_level_with_spin_orbit_per_eV_per_atom": 0.23, "dimensions_of_bonding": 3, "is_polar": false, "nearest_neighbours_Å": {"Mg–Au": 2.7, "Rh–Zn": 2.7}, "neighbours": {"Mg": "4 Au at 2.70 Å, 4 Rh at 2.72 Å and 4 Zn at 2.92 Å [cuboctahedron]", "Rh": "4 Zn at 2.70 Å, 4 Mg at 2.72 Å and 4 Au at 2.92 Å [cuboctahedron]", "Au": "4 Mg at 2.70 Å, 4 Zn at 2.72 Å and 4 Rh at 2.92 Å [cuboctahedron]", "Zn": "4 Rh at 2.70 Å, 4 Au at 2.72 Å and 4 Mg at 2.92 Å [cuboctahedron]"}, "shortest_distances_of_other_pairs_Å": {"Mg–Mg": 3.52, "Rh–Rh": 3.52, "Au–Au": 3.52, "Zn–Zn": 3.52}, "lowest_mixture_of_other_formulas": [{"formula": "Rh5AuZn6", "space_group": "Immm", "share_of_atoms": 0.5, "formation_energy_eV_per_atom": -0.444, "structure_is_from": "Alexandria"}, {"formula": "MgAu", "space_group": "Pm-3m", "share_of_atoms": 0.333, "formation_energy_eV_per_atom": -0.61, "structure_is_from": "the Materials Project"}, {"formula": "Mg2RhAu", "space_group": "P4/mmm", "share_of_atoms": 0.167, "formation_energy_eV_per_atom": -0.59, "structure_is_from": "OQMD"}], "energy_above_that_mixture_meV_per_atom": 12}, "notes_on_the_results": {"notes": ["No lower state came from starting with parallel spins.", "Its electrons could fill whole bands, but these overlap the next by at least 1.98 eV."]}, "run_times": {"relaxation_and_ground_state": ["The learned potential PET-MAD, first guess at the structure, which DFT may not use (4 atoms): 11 s on 4 vCPUs (AMD EPYC).", "r²SCAN single point, 4 runs (4 atoms): from 7 s (160 k-points, spin-polarised) to 12 s (504 k-points, spin-polarised, light settings) on 4 vCPUs (AMD EPYC), summing to 35 s.", "r²SCAN relaxation (4 atoms, 672 k-points, 5 steps): 14 s on 4 vCPUs (AMD EPYC).", "r²SCAN relaxation (4 atoms, 3,456 k-points, 6 steps): 19 s on 16 vCPUs (AMD EPYC).", "r²SCAN single point with band energies (4 atoms, 756 k-points, bands at 534 k-points): 15 s on 4 vCPUs (AMD EPYC).", "r²SCAN single point with density of states (4 atoms, 2,304 k-points): 23 s on 4 vCPUs (AMD EPYC).", "r²SCAN+SOC single point with density of states (4 atoms, 2,304 k-points): 23 s on 16 vCPUs (AMD EPYC).", "Together these used 18 vCPU-minutes."]}}